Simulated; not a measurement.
{"title": "Si (adatom) + Ga (top layer) → Si (top layer) + Ga (adatom), on GaN(10-10), with its path", "sort": "an adatom's exchange into the top layer", "process": "epitaxy on GaN from the vapour, or its doping, pretreatment or contamination", "equation": "Si (adatom) + Ga (top layer) → Si (top layer) + Ga (adatom)", "surface": "GaN(10-10): the unreconstructed m-plane. It is clean. Before the step it holds one adatom, in the lowest place that was found outside the top layer. The displaced atom ends wherever the lowest path that was found leaves it, which needn't be its own lowest place.", "series": [{"series": "an adatom's exchange into the top layer, as the dopant changes (its sublattice: cation sites; crystal: GaN; face: (10-10); cover: none)", "what_changes": "the dopant", "here": "Si"}, {"series": "an adatom's exchange into the top layer, as the crystal changes (dopant: Si; its sublattice: cation sites; face: (10-10); cover: none)", "what_changes": "the crystal", "here": "GaN"}, {"series": "an adatom's exchange into the top layer, as the face changes (dopant: Si; its sublattice: cation sites; crystal: GaN; cover: none)", "what_changes": "the face", "here": "(10-10)"}], "method": {"slab": "The slab has 6 atomic layers, and was built at the bulk's r²SCAN+rVV10 lattice constants. Its lowest two layers are held, as is the underside's ending of H. The top's reconstruction and cover were chosen, and weren't tested against others. For this record DFT relaxed all but the 48 held atoms of the slab's 113 (Ga₄₈SiN₄₈H₁₆), in a periodic cell of 12.71 by 10.35 Å at 90° (1.32 nm²) that is 22.5 Å high.", "dft": "Plane-wave PAW DFT in our DFT code, with a cutoff of 510 eV (around which the plane waves fade out), a 2×2 mesh of k-points shifted from Γ by 0.5 and 0.5 of a step, Gaussian smearing of 0.02 eV and a dipole correction. Structures were converged on r²SCAN+rVV10's own forces, to 0.03 eV/Å unless a doubt says otherwise, by our optimiser, in which a learned potential only chooses the next point. Each energy is then a single point with a search for lower electronic states, magnetic ones included. The values in HSE06-D3(BJ), rev-vdW-DF2 and RPBE are such single points on r²SCAN+rVV10's structures, and not those methods' own minima or saddles. RPBE has no dispersion term, so can put a state that dispersion binds, as it does a large adsorbed molecule, far too high.", "search": "Paths were searched with the potential PET-MAD (PET-MAD-S 1.6, learned from r²SCAN without spin), with D3(BJ) added. It relaxed 32 chains of images to 8 given ends, and found 32 paths, repeats included. 5 of the lowest paths were then tried in DFT. The record gives one that runs downhill from the gas if there is one, and otherwise the lowest, preferring those without side reactions. Each saddle has a negative curvature in DFT, and was followed down on both sides. A lower path, or another reaction altogether, may exist.", "zero_point_terms": "They are harmonic, from the vibrations of 5 atoms at and around the reacting bonds, with all the others held. Each is for r²SCAN+rVV10's own states, and needn't suit a method whose value is between others.", "warnings": "The optimiser's points go through the program's interface for dynamics, which can warn of a trajectory's energy whenever the search jumps to an unrelated structure. A real change of electronic state at a given structure shows against its single point, and is then listed as a doubt."}, "known_errors": ["This sort of step hasn't been checked against measurements. Where 17 of our saddles' energies from the gas were set against experiments, mostly for small molecules on silicon and metals, r²SCAN+rVV10 was off by 0.38 eV on average (70% of their mean size), and too low in 16. On the same structures the error was 0.30 eV (55%) in rev-vdW-DF2, 0.28 eV (51%) in RPBE.", "In 94 random steps of this kind, a second search with two to four times the tries found a path more than 0.1 eV lower, or one with no barrier, in 6, where barriers averaged 1.0 eV. Six slower ones hadn't ended, and neither search can find a mechanism that wasn't among its routes.", "On our structures, mostly of non-metals, VASP's single points repeated 133 of r²SCAN+rVV10's barriers to 0.008 eV on average (1% of their mean size), and 159 reaction energies to 0.012 eV (1%). A finer k-mesh moved such values by under 0.01 eV on average (under 1%), and by 0.17 eV at most.", "Energies are electronic ones, extrapolated to no smearing, with no zero-point, thermal or entropy terms and no spin–orbit coupling. They hold for this slab and coverage, and the slab's size wasn't varied for this case."], "reacting_bonds": {"site_and_mechanism": "the Si adatom takes a top Ga atom's place, and pushes it out onto the surface"}, "outcome": "One saddle was found on the path.", "values": [{"quantity": "barrier", "definition": "The energy of the saddle less that of the surface before the step.", "eV": {"r²SCAN+rVV10": 0.83, "HSE06-D3(BJ)": 0.95, "rev-vdW-DF2": 0.81, "RPBE": 0.8}, "agreement": "The slab's 3 methods with dispersion span 0.14 eV, or 17% of r²SCAN+rVV10's value.", "zero_point_term_to_add_eV": {"r²SCAN+rVV10": 0.0}}, {"quantity": "reverse barrier", "definition": "The energy of the saddle less that of the path's end.", "eV": {"r²SCAN+rVV10": 2.32, "HSE06-D3(BJ)": 2.56, "rev-vdW-DF2": 2.48, "RPBE": 2.55}, "agreement": "The slab's 3 methods with dispersion span 0.24 eV, or 10% of r²SCAN+rVV10's value.", "zero_point_term_to_add_eV": {"r²SCAN+rVV10": -0.02}}, {"quantity": "reaction energy", "definition": "The energy of the path's end less that of the surface before the step. It's negative where the step releases energy. The product is the minimum in which this path ends, and may not be the lowest.", "eV": {"r²SCAN+rVV10": -1.49, "HSE06-D3(BJ)": -1.62, "rev-vdW-DF2": -1.67, "RPBE": -1.75}, "agreement": "The slab's 3 methods with dispersion agree on the sign, and span 0.18 eV, or 12% of r²SCAN+rVV10's value. RPBE, without dispersion, has the same sign as r²SCAN+rVV10.", "zero_point_term_to_add_eV": {"r²SCAN+rVV10": 0.03}}], "rate_constants": {"about": "log₁₀ of rates in s⁻¹ over one saddle at one site, by harmonic transition-state theory. Each takes its method's energies, and r²SCAN+rVV10's quantum vibrations of the atoms that the zero-point terms cover, with those under 50 cm⁻¹ raised to that. The spread is that of the methods with dispersion. It isn't the whole error, since tunnelling, other paths, anharmonic motion and the other atoms' entropy are left out. None is given where a barrier is too low for the theory, or from a molecule that the method binds by under 3kT. They haven't been checked against measurements, and aren't rates of growth or etching.", "tables": [{"of": "From the surface before the step over the saddle.", "rates": [{"celsius": 700, "log10_per_second": {"r²SCAN+rVV10": 7.4, "HSE06-D3(BJ)": 6.8, "rev-vdW-DF2": 7.5, "RPBE": 7.5}, "spread_in_decades": 0.7}, {"celsius": 900, "log10_per_second": {"r²SCAN+rVV10": 8.1, "HSE06-D3(BJ)": 7.6, "rev-vdW-DF2": 8.2, "RPBE": 8.2}, "spread_in_decades": 0.6}, {"celsius": 1100, "log10_per_second": {"r²SCAN+rVV10": 8.6, "HSE06-D3(BJ)": 8.2, "rev-vdW-DF2": 8.7, "RPBE": 8.8}, "spread_in_decades": 0.5}]}, {"of": "Backwards from the path's end over the saddle.", "rates": [{"celsius": 700, "log10_per_second": {"r²SCAN+rVV10": 0.3, "HSE06-D3(BJ)": -0.9, "rev-vdW-DF2": -0.5, "RPBE": -0.9}, "spread_in_decades": 1.2}, {"celsius": 900, "log10_per_second": {"r²SCAN+rVV10": 2.4, "HSE06-D3(BJ)": 1.3, "rev-vdW-DF2": 1.7, "RPBE": 1.4}, "spread_in_decades": 1.1}, {"celsius": 1100, "log10_per_second": {"r²SCAN+rVV10": 3.8, "HSE06-D3(BJ)": 2.9, "rev-vdW-DF2": 3.3, "RPBE": 3.0}, "spread_in_decades": 0.9}]}]}, "states": {"about": "All of these are r²SCAN+rVV10's, unless a key names another method. An atom's number is its place in the cell, and a bonded neighbour is any atom within about 1.3 times the sum of the covalent radii, which at a saddle can be a mere contact. Energies count from the surface before the step, with any arriving gas far away. An imaginary wavenumber is from DFT's curvature along a direction that the optimiser's model gave, so its size is a lower limit. A slab's gap and edges are those of the whole thin slab at its k-points, surface states and underside included, so they aren't the material's own. Those points omit Γ, so they can overstate even the slab's gap, and serve only to compare states. The dipole is the whole cell's, and is positive where its positive end is on top.", "in_order": [{"state": "the surface before the step", "is": "a minimum", "energy_eV": 0.0, "bonded_neighbours_Å": {"Si113": "N6 1.70, Ga2 2.43", "Ga2": "N22 1.99, N23 1.99, N6 2.42, Si113 2.43"}, "bader_charges_e": {"Si113": 1.08, "Ga2": 0.86}, "gap_eV": {"r²SCAN+rVV10": 1.36, "HSE06-D3(BJ)": 2.0}, "band_edges_from_the_vacuum_eV": {"r²SCAN+rVV10": {"highest_filled": -4.9, "lowest_empty": -3.54}, "HSE06-D3(BJ)": {"highest_filled": -5.11, "lowest_empty": -3.11}}, "dipole_e_Å": 0.09}, {"state": "the path's start", "is": "a minimum", "energy_eV": 0.0}, {"state": "the saddle", "is": "a saddle", "energy_eV": 0.83, "imaginary_wavenumber_per_cm": 95, "bonded_neighbours_Å": {"Si113": "N6 1.70, N22 2.18, Ga2 2.36, Ga1 2.50", "Ga2": "N14 2.01, N23 2.04, Si113 2.36"}, "bader_charges_e": {"Si113": 1.31, "Ga2": 0.8}, "gap_eV": {"r²SCAN+rVV10": 1.44, "HSE06-D3(BJ)": 2.01}, "dipole_e_Å": 0.16, "other_bonds_since_the_reactants": "Ga2–N14 and N22–Si113 formed, and Ga2–N6 and Ga2–N22 parted"}, {"state": "the path's end", "is": "a minimum", "energy_eV": -1.49, "bonded_neighbours_Å": {"Si113": "N6 1.73, N23 1.88, N22 1.88, Ga2 2.77", "Ga2": "N14 2.22, Si113 2.77"}, "bader_charges_e": {"Si113": 1.93, "Ga2": 0.4}, "gap_eV": {"r²SCAN+rVV10": 0.96, "HSE06-D3(BJ)": 1.53}, "dipole_e_Å": -0.05, "other_bonds_since_the_reactants": "Ga2–N14, N22–Si113 and N23–Si113 formed, and Ga2–N6, Ga2–N22 and Ga2–N23 parted"}]}, "structures": {"about": "Positions in Å of the reacting groups and the atoms that hold them, with the vacuum along +z. The slab is periodic in its plane, so two bonded atoms may be printed a cell apart. The minima and saddles are r²SCAN+rVV10's.", "the path's start": "Ga1 1.62 2.70 13.63; Ga2 4.77 2.25 14.18; N6 4.77 4.70 13.95; N14 4.77 -0.65 13.85; N22 3.20 1.90 13.00; N23 6.33 1.90 13.00; Si113 4.76 4.24 15.59", "the saddle": "Ga1 1.59 2.79 13.81; Ga2 5.26 1.30 14.55; N6 4.63 4.52 13.97; N14 4.85 -0.53 13.81; N22 3.20 2.00 13.06; N23 6.46 1.77 12.97; Si113 3.88 3.21 14.74", "the path's end": "Ga1 1.63 2.71 13.63; Ga2 4.80 0.49 15.84; N6 4.77 4.26 13.76; N14 4.77 -0.64 13.93; N22 3.27 1.94 13.00; N23 6.26 1.94 13.00; Si113 4.76 2.55 13.98"}, "run_times": ["relaxations with the learned potential PET-MAD and D3(BJ), 5 runs (113 atoms): 42 to 88 s each on 8 vCPUs (AMD EPYC, Intel Xeon).", "r²SCAN+rVV10 relaxation in our DFT code, with the learned potential PET-MAD choosing the steps, 4 runs (113 atoms): 80 to 295 s each on 16 vCPUs (AMD EPYC).", "r²SCAN+rVV10 single point in our DFT code, with a search for lower electronic states, 7 runs (113 atoms): 135 to 220 s each on 16 vCPUs (AMD EPYC).", "search for the step's paths with the learned potential PET-MAD and D3(BJ) (113 atoms): 4,658 s on 16 vCPUs (AMD EPYC).", "r²SCAN+rVV10 search for saddles and their ends in our DFT code, with the learned potential PET-MAD choosing the steps (113 atoms): 2,472 s on 16 vCPUs (AMD EPYC).", "rev-vdW-DF2 single point in our DFT code, with a search for lower electronic states (113 atoms): 95 s on 16 vCPUs (AMD EPYC).", "RPBE single point in our DFT code, with a search for lower electronic states (113 atoms): 97 s on 16 vCPUs (AMD EPYC).", "HSE06-D3(BJ) single point in our DFT code, with a search for lower electronic states (113 atoms): 24 s on one H200.", "rev-vdW-DF2 single points on 2 structures in our DFT code, with a search for lower electronic states (113 atoms): 223 s on 16 vCPUs (AMD EPYC).", "RPBE single points on 2 structures in our DFT code, with a search for lower electronic states (113 atoms): 216 s on 16 vCPUs (AMD EPYC).", "HSE06-D3(BJ) single points on 2 structures in our DFT code, with a search for lower electronic states (113 atoms): 57 s on one H200.", "r²SCAN+rVV10 force constants by finite differences in our DFT code, 3 runs (113 atoms): 413 to 587 s each on 16 vCPUs (AMD EPYC)."]}